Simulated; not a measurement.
{"formula": "BaMg4Sn2", "space_group": "P4_2/mnm", "property": "surface energy and work function", "of": {"face": "(1 0 0)", "termination": "half a plane of Ba, with Mg at 0.79 Å beneath it as cut"}, "method": {"name": "r²SCAN on a slab", "program": "dft", "known_error": "In our r²SCAN tests, work functions were 0.2 eV too low on average and up to 0.7 (37 faces of 16 crystals), and five elements' mean surface energies within 21% of measurement; compounds' are untested."}, "notes": ["The surface stress is rough: in our test on one face of a metal, it went from 0.8 to 1.9 N/m with the mesh and the thickness.", "The cut leaves half of one plane on each side, and a face that ends in a whole plane can have very different values.", "The cut breaks 14.1 Ba–Mg (3.97 to 4.03 Å), 14.1 Mg–Mg (3.28 to 3.29 Å), 7.1 Ba–Sn (3.64 Å) and 4.7 Mg–Sn (2.99 Å) bonds per nm², for the two new faces together.", "The slab is bare and stoichiometric. A learned potential (PET-OMat) chose its cut and starting positions, from which r²SCAN relaxed it. A reconstruction may have been missed, and no other thickness was tried.", "The values leave out spin–orbit coupling."], "values": {"surface_energy_J_per_m2": 0.78, "work_function_eV": 2.31, "tensile_surface_stress_averaged_over_directions_N_per_m": 0.0, "outer_atoms_move_out_from_slab_middle_A": {"Ba": -0.16}}, "structure": {"cell": {"a": 9.095, "c": 4.668}, "sites": [["Ba", "2a", 0, 0, 0], ["Mg", "8i", 0.158, 0.5866, 0], ["Sn", "4f", 0.2832, 0.2832, 0]], "relaxed_in": "r²SCAN", "starting_structure": "a calculated one from the Alexandria database", "slab": {"atoms": 56, "thickness_A": 18.2, "surface_cell": {"a": 9.09, "b": 9.34, "gamma": 90.0}}}, "ground_state": {"method": "r²SCAN", "program": "dft", "energy_above_hull_meV_per_atom": 19, "magnetic_order": "none"}, "notes_on_the_results": {"notes": ["Another cut of this face gives 0.73 J/m²."]}, "run_times": {"this_property": ["The learned potential PET-OMat, first guess at the structure, which DFT may not use (14 atoms): 11 s on 4 vCPUs (AMD EPYC).", "The learned potential PET-OMat, screening and relaxations of candidate slabs, 5 runs: from 58 s (at most 112 atoms, 1 face) to 3.9 min (at most 112 atoms, 11 faces) on 16 vCPUs, summing to 9.8 min.", "r²SCAN relaxation in a fixed cell, 5 runs (cell with vacuum): from 87 s (28 atoms, 32 k-points, 6 steps) to 3.8 min (56 atoms, 12 k-points, 7 steps) on 16 vCPUs (Intel Xeon), summing to 12 min.", "r²SCAN single point, 10 runs: from 14 s (14 atoms, 576 k-points) to 2.4 min (56 atoms, 30 k-points, cell with vacuum) on 16 vCPUs, summing to 10 min.", "Together these used 8.5 vCPU-hours.", "These runs were for 5 cuts of its faces together."]}}